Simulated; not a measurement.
{"material": "amorphous Sb₁₇Ge₅Se₄₆Te₃₂", "nominal_atomic_percent": {"Ge": 5.0, "Sb": 17.0, "Se": 46.0, "Te": 32.0}, "how_its_cells_were_made": "A learned potential (a NEP) cooled 6 melts of about 100 atoms (starting temperature 1200 K) at 0.7 K/ps, under 0.3 GPa, and another, PET-MAD, annealed them. VASP, in r²SCAN+rVV10 without spin, then relaxed each glass's atoms and volume at 0 K. The melts were cooled under a load, which was chosen to bring six trial glasses near their measured densities. So fast a quench leaves more disorder than a real glass has, and the composition may really crystallise or unmix.", "cell": "Number 1 of 6. One cell's values scatter about the glass's.", "atoms_in_the_cell": {"Ge": 5, "Sb": 16, "Se": 45, "Te": 31}, "structure": {"method": "A learned potential's quench, last relaxed in r²SCAN+rVV10 by our DFT code.", "cubic_cell_side_angstrom": 14.626, "positions_angstrom": {"Ge": [[8.04, 8.26, 8.97], [11.05, 14.1, 3.54], [13.36, 2.68, 8.28], [4.33, 0.08, 11.05], [0.05, 3.77, 3.06]], "Sb": [[0.21, 1.0, 13.4], [10.16, 9.06, 1.28], [11.74, 7.89, 12.97], [6.49, 9.88, 11.84], [12.83, 12.91, 0.79], [13.72, 5.89, 10.81], [6.68, 10.88, 7.26], [7.12, 13.59, 13.07], [9.03, 1.15, 5.95], [14.35, 1.29, 5.36], [5.81, 9.32, 0.98], [5.88, 2.15, 7.73], [7.81, 4.88, 10.39], [10.3, 5.33, 1.28], [0.69, 0.06, 9.72], [13.5, 5.6, 6.11]], "Se": [[1.75, 8.43, 9.58], [3.52, 10.24, 0.33], [0.63, 6.01, 3.65], [0.82, 2.93, 7.21], [14.21, 7.77, 7.52], [7.64, 10.6, 14.13], [14.28, 3.75, 0.74], [7.58, 3.42, 6.26], [5.76, 8.98, 8.84], [10.34, 12.87, 1.61], [12.02, 7.21, 1.63], [1.71, 2.14, 3.62], [5.04, 13.35, 9.2], [8.51, 7.07, 0.6], [9.66, 14.24, 12.71], [6.8, 0.02, 5.13], [12.82, 10.83, 13.62], [5.56, 3.84, 9.66], [12.03, 4.1, 11.94], [3.87, 13.14, 12.82], [13.39, 14.24, 3.35], [12.4, 0.59, 14.11], [2.7, 1.64, 10.43], [1.12, 13.71, 6.21], [7.78, 12.0, 10.63], [6.11, 1.25, 12.05], [12.11, 4.69, 8.16], [12.65, 10.49, 2.59], [5.48, 5.66, 6.02], [13.61, 1.98, 10.5], [0.42, 10.54, 14.22], [8.54, 6.1, 8.22], [12.72, 3.25, 4.27], [5.57, 7.52, 13.54], [12.34, 0.87, 7.14], [4.39, 6.57, 2.36], [0.42, 13.46, 11.95], [1.36, 14.45, 0.82], [9.04, 9.83, 7.49], [8.48, 8.31, 11.3], [10.4, 5.5, 12.94], [11.95, 7.72, 10.37], [9.1, 9.42, 3.67], [14.12, 6.95, 13.18], [9.88, 1.53, 3.45]], "Te": [[1.9, 6.64, 1.42], [13.44, 11.51, 8.54], [3.39, 6.48, 9.42], [11.41, 7.31, 5.43], [5.37, 9.64, 4.93], [3.34, 14.03, 5.17], [10.24, 11.42, 11.23], [9.22, 1.9, 13.82], [7.72, 12.37, 4.25], [3.12, 12.14, 3.08], [3.63, 0.45, 14.54], [0.62, 9.44, 5.89], [2.24, 3.96, 0.42], [7.52, 7.44, 4.41], [9.62, 2.67, 10.07], [0.38, 9.8, 2.17], [11.58, 13.21, 9.59], [9.68, 5.47, 4.31], [5.69, 12.59, 2.17], [2.71, 5.29, 11.86], [3.76, 3.94, 4.88], [3.73, 7.66, 5.89], [2.83, 12.11, 8.8], [7.39, 0.75, 0.91], [5.35, 4.66, 0.99], [5.46, 2.74, 3.1], [10.36, 12.92, 5.79], [2.69, 10.39, 11.0], [12.9, 11.04, 5.77], [3.02, 7.77, 13.26], [7.95, 0.7, 9.09]]}}, "density": {"method": "The volume that VASP's r²SCAN+rVV10 gave after the learned potential's quench.", "known_error": "It was about 4% under the measured density in 32 chalcogenide glasses and films.", "g_per_cm3": 5.21}, "thermal_conductivity": {"method": "Calculated by the harmonic theory of Allen and Feldman, in r²SCAN+rVV10 without spin, by our plane-wave PAW DFT code. That relaxed the cell's atoms again at its volume, to 0.003 eV/Å, and found its force constants by perturbation theory, at 300 eV and Γ. They were interpolated to 4×4×4 wavevectors. The long-ranged forces of the Born charges are left out in this cell, where the filled and empty levels at that k-point, which may be a defect's, lie within 0.5 eV, and the levels there are smeared by 0.05 eV. A mode's diffusivity sums its couplings to the others by the heat flux, and we gave that sum's delta function a Gaussian's standard deviation of 0.33 meV, which is four spacings of the lower half of the modes. The modes have Bose–Einstein statistics, and the structure is frozen at every temperature. Anharmonicity, the long free paths of sound waves, any electrons' heat and a film's interfaces are left out.", "known_error": "It usually reads low, and it failed its check on changes. For about 35 chalcogenide glasses and films at room temperature, it gave a median of about 0.75 of the measured value, and 0.6 to 1.15 for eight in ten. Most bulk selenides read about 0.7, as did Ge₂Sb₂Te₅, the best-measured film, while one laboratory's films and two Te-rich glasses mostly read high. It followed the changes among bulk Ge–Ga–Se glasses, but among like tellurides it did worse than assuming none. Other temperatures are unchecked, and many such glasses soften or crystallise below 600 K.", "at_300_k_w_per_m_k": 0.135, "along_x_y_and_z_at_300_k_w_per_m_k": [0.139, 0.137, 0.13], "by_temperature_w_per_m_k": {"100 K": 0.126, "150 K": 0.131, "200 K": 0.134, "250 K": 0.135, "300 K": 0.135, "400 K": 0.136, "500 K": 0.136, "600 K": 0.136}}, "run_times": ["r²SCAN+rVV10 relaxation, perturbation theory and Allen–Feldman sums in our DFT code (97 atoms): 845 s on 16 vCPUs (AMD EPYC)."]}